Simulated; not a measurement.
{"formula": "Sr5Bi2O2", "space_group": "P4/mmm", "property": "vacancy", "of": {"defect": "Bi vacancy", "site": ["Bi", "1d", 0.5, 0.5, 0.5], "charge": 0}, "method": {"name": "r²SCAN+rVV10 supercell, relaxed in a fixed cell", "program": "dft", "known_error": "In 25 pure metals the vacancy's energy was 0.3 eV from the measured one on average and up to 1.1 eV off, and five vacancies other than O's in compounds with a gap were 0.2 to 1.1 eV too low; no alloy or metallic compound was checked, and of magnetic compounds only two oxides, whose O vacancies were 0.3 and 0.9 eV too high."}, "notes": ["It is in a supercell of 72 atoms that repeats every 14.2 Å.", "In the compound the chemical potential of Bi is at most its element's, and wherever it is lower, the vacancy costs less by as much.", "This functional tends to spread electrons that may really be localised, with a distortion and a deep level, and no starting structure was made to localise a single one.", "Only the neutral defect was calculated, though in a crystal with a gap a charged one may cost less.", "An element's sites are numbered in the order in which the structure lists them.", "The values leave out spin–orbit coupling.", "The remaining notes are on the crystal's structure and ground state.", "The ground state's two gaps alone don't show whether spin–orbit coupling has inverted the bands.", "Without spin–orbit coupling, the gap in r²SCAN+rVV10 of a compound of Pb, Bi or Po can be far wider than the real one, as it is in PbTe and Bi₂Te₃.", "With spin–orbit coupling a gap in r²SCAN+rVV10 is usually too narrow, unless the bands are inverted, so it needn't be nearer the real one than the gap without."], "structure": {"cell": {"a": 5.063, "c": 10.015}, "sites": [["Sr", "1a", 0, 0, 0], ["Sr", "4i", 0, 0.5, 0.2794], ["Bi", "1c", 0.5, 0.5, 0], ["Bi", "1d", 0.5, 0.5, 0.5], ["O", "2g", 0, 0, 0.2404]], "relaxed_in": "r²SCAN+rVV10", "starting_structure": "a calculated one from the Alexandria database"}, "values": {"formation_energy_with_its_atom_put_in_its_element_eV": 3.57, "the_same_with_no_atom_moved_eV": 3.64, "element_as": "rhombohedral Bi (space group R-3m)", "change_of_net_moment_muB": null}, "ground_state": {"method": "r²SCAN+rVV10", "program": "dft", "energy_above_hull_meV_per_atom": 61, "magnetic_order": "none"}, "notes_on_the_results": {"notes": ["Of the sites that DFT relaxed, the cheapest is Bi2.", "Relaxing moves the nearest atoms: 8 Sr by under 0.01 Å.", "It has no moment in this cell, where both spins share an odd number of electrons equally, though a lone vacancy would have at least one unpaired. A state with 0.7 μB lies 0.06 eV lower in this cell. It was set aside, since it lies higher once each has its estimated correction for band filling. That estimate is rough for such a vacancy, so its moment is unsure. The crystal's gap in r²SCAN+rVV10 is 0.96 eV, and the vacancy leaves 2.0 electrons in it, about 0.3 eV above the valence band, and 1.0 electrons in the conduction band or near it. Electrons or holes crowd the band of so small a cell, and an estimate of that, 0.31 eV, has been taken off the energy. Even so, the vacancy's energy can lie 0.5 eV from a lone one's.", "A learned potential (PET-OMat) gave DFT its first guesses, and found no other low minimum by pushing the atoms around this vacancy. Also relaxed: Bi1, 0.48 eV higher (its largest move is Sr's 0.05 Å and its highest filled level lies about 1.3 eV above the valence band)."]}, "run_times": {"this_property": ["The learned potential PET-OMat, relaxations of a supercell with a vacancy (71 atoms, 2 defect positions): 32 s on 16 vCPUs (Intel Xeon).", "r²SCAN+rVV10 relaxation in a fixed cell, 5 runs (2×2×2 k-mesh): from 25 s (71 atoms, 4 steps) to 81 s (71 atoms, spin-polarised, 5 steps) on 16 vCPUs, summing to 3.8 min.", "r²SCAN+rVV10 single point, 7 runs (71 atoms): from 21 s (2×2×2 k-mesh) to 71 s (2×2×2 k-mesh, spin-polarised) on 16 vCPUs (Intel Xeon), summing to 5.1 min.", "r²SCAN+rVV10 single point, 2 runs (9 atoms): 5 s (64 k-points) and 8 s (216 k-points) on 4 vCPUs (AMD EPYC).", "Together these used 2.5 vCPU-hours.", "Its runs, timed or not, include those on the perfect crystal, but not any shared ones behind its element's energy."]}}